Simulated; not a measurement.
{"formula": "Ni3S2", "space_group": "P-42_1m", "property": "Bader charges", "method": {"name": "r²SCAN, with Bader's analysis of the density", "program": "our DFT code", "known_error": "In our tests on over 100 crystals, our DFT code's and VASP's mean charges of an element differed by 0.01 e in the median, and by about 0.3 e at most, in perchlorates, where our DFT code's match a calculation with all the electrons."}, "notes": ["A Bader charge is not an oxidation state: in a salt it's usually smaller, and in an alloy it also counts how the atoms share the space.", "Our own script averages the atoms' charges, and gives any maximum of the density on a bond between two like atoms of a non-metal or metalloid to those atoms.", "Electrons between the atoms, as in an electride, count as an atom's unless the density has a maximum there."], "caution": "The crystal's structure or ground state is in some doubt; see the notes after the results.", "structure": {"cell": {"a": 5.998, "c": 3.707}, "sites": [["Ni", "2a", 0, 0, 0], ["Ni", "4e", 0.1445, 0.6445, 0.2509], ["S", "4e", 0.2837, 0.7837, 0.753]], "relaxed_in": "r²SCAN", "starting_structure": "a calculated one from the Open Quantum Materials Database"}, "values": {"mean_charges_e": {"Ni": 0.44, "S": -0.66}, "mean_basin_volumes_Å3": {"Ni": 11.0, "S": 16.8}}, "ground_state": {"method": "r²SCAN", "program": "our DFT code", "energy_above_hull_meV_per_atom": 40, "magnetic_order": "ferromagnetic", "kind_of_order_is_decided_in_this_method": false}, "notes_on_the_results": {"notes": ["The remaining notes are on the crystal's structure and ground state.", "The crystal lies 40 meV per atom above another structure of this formula, a measured one (COD 9000564) in space group R32.", "The magnetic order is undecided, since the lowest states are too close to rank with confidence. DFT often gives a metal weak moments that the real one lacks, so this one's may not be real."]}, "run_times": {"this_property": ["Our DFT code, r²SCAN single point with Bader charges (10 atoms, 648 k-points, spin-polarised): 7.8 min on 4 vCPUs (Intel Xeon)."]}}